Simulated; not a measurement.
{"formula": "TiVCAs", "space_group": "P-3m1", "property": "orbital make-up of the electronic states", "method": {"name": "r²SCAN, with Löwdin's projections of the states", "program": "our DFT code", "known_error": "In our tests on 61 crystals, our DFT code and VASP agreed within 0.05 eV on a centre and 1 point on a share nine times in ten, but another choice of orbitals often changes a share by 10 to 60% of itself, and typically moves a centre by 0.1 eV, or by 0.3 for an early metal's d and 0.7 for a metal's p."}, "notes": ["Our DFT code projects the states on free atoms' orbitals, made orthogonal by Löwdin's method, and our own script averages over energy, so counts and shares are approximate.", "A shell's centre is the mean energy of the middle 80% of its filled states, over all its element's atoms, and its marks are the means around their 10% and 90% points. Its count includes its share of the bonds, so a formally empty shell has one too.", "Energies are from the Fermi level, and states are counted down to −17 eV. A shell may have gaps between its marks, so its centre is a mean and needn't be a level. Weight in a distant band can pull a mark far out, and the centre too.", "Densities of states are of both spins, and are converged to about 5%, except beside narrow peaks and in dips. Those at the Fermi level are averaged over about 0.1 eV, so beside a steep edge they take in its tail.", "The rest of the states lies in shells that aren't named, such as most elements' outer s, or in no orbital, as between the atoms. Most metals' empty p shells aren't projected on, so their neighbours' counts and shares take in part of that weight."], "values": {"filled_shells": {"Ti 3d": {"electrons_per_atom": 2.9, "centre_eV": -2.87, "lower_mark_eV": null, "upper_mark_eV": -0.6}, "V 3d": {"electrons_per_atom": 3.9, "centre_eV": -2.84, "lower_mark_eV": -7.0, "upper_mark_eV": -0.6}, "C 2p": {"electrons_per_atom": 3.4, "centre_eV": -4.01, "lower_mark_eV": -5.8, "upper_mark_eV": -2.7}, "As 4s": {"electrons_per_atom": 1.6, "centre_eV": -11.7, "lower_mark_eV": -13.4, "upper_mark_eV": -8.3}, "As 4p": {"electrons_per_atom": 3.7, "centre_eV": -3.9, "lower_mark_eV": -6.6, "upper_mark_eV": -1.3}}, "states_at_the_fermi_level_per_eV_per_atom": 0.25, "mean_states_per_eV_per_atom_in_ranges_from_the_fermi_level": {"−1.5 to 0 eV": 0.44, "−0.3 to 0 eV": 0.17, "0 to 0.3 eV": 0.38, "0 to 1.5 eV": 0.79}, "shares_at_the_fermi_level_percent": {"Ti 3d": 44, "V 3d": 43, "As 4p": 6, "C 2p": 4, "As 4s": 1, "the rest": 2}, "states_at_the_fermi_level_per_eV_per_atom_of_its_element": {"Ti 3d": 0.44, "V 3d": 0.43, "C 2p": 0.036, "As 4s": 0.01, "As 4p": 0.065}}, "structure": {"cell": {"a": 3.155, "c": 11.569}, "sites": [["Ti", "2d", "1/3", "2/3", 0.0987], ["V", "2d", "1/3", "2/3", 0.4116], ["C", "1a", 0, 0, 0], ["C", "1b", 0, 0, 0.5], ["As", "2d", "1/3", "2/3", 0.7388]], "relaxed_in": "r²SCAN", "starting_structure": "a calculated one from the Open Quantum Materials Database"}, "ground_state": {"method": "r²SCAN", "program": "our DFT code", "energy_above_hull_meV_per_atom": 0, "magnetic_order": "none"}, "notes_on_the_results": {"notes": ["Part of Ti 3d lies far down, among the s bands, which pull its lower mark down to −7.6 eV, so that isn't given as a value.", "Within 1.5 eV of the Fermi level the density of states, per eV and atom and averaged over about 0.1 eV, is highest (1.31) at +1.15 eV. Within 1.5 eV of the Fermi level it is lowest (0.16) at −0.15 eV."]}, "run_times": {"this_property": ["Our DFT code, r²SCAN single point with density of states (8 atoms, 507 k-points, 3,456-point k-mesh for the density of states): 13 s on 16 vCPUs (AMD EPYC)."]}}